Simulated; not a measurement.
{"series": "Sb in Si", "what_changes": "the dopant's concentration, and with it the shape of its ordered array", "about": "These values are gathered from the members' own records, and the series may have further members that aren't given here. A pair of members is compared in the methods that have both. The methods disagree on it if two put it in opposite orders, each by more than any stated margin, and it's otherwise too close to tell if one is within that margin. Signs are counted likewise. A percentage is null where the mean size is within the margin. Agreement between methods doesn't show that they're right.", "quantities": [{"quantity": "free electrons for each dopant, with holes negative", "methods_and_checks": ["Plane-wave PAW calculations in VASP 6.6.1 (our patched build) of ordered supercells with the undoped lattice, on r²SCAN's structures (with rVV10 in a layered host), with no spin–orbit coupling. Our own script unfolds their bands onto the host's."], "members": [{"member": "0.463% of the Si sites (2.3×10²⁰ cm⁻³)", "r²SCAN": 1.0, "TASK": 1.0, "LAK": 1.0}, {"member": "0.781% of the Si sites (3.9×10²⁰ cm⁻³)", "HSE06": 1.0, "r²SCAN": 1.0, "TASK": 1.0, "LAK": 1.0}, {"member": "1.56% of the Si sites (7.7×10²⁰ cm⁻³)", "HSE06": 1.0, "r²SCAN": 1.0, "TASK": 1.0, "LAK": 1.0}, {"member": "1.85% of the Si sites (9.2×10²⁰ cm⁻³)", "HSE06": 1.0, "r²SCAN": 1.0, "TASK": 1.0, "LAK": 1.0}, {"member": "3.12% of the Si sites (1.5×10²¹ cm⁻³)", "HSE06": 1.0, "r²SCAN": 1.0, "TASK": 1.0, "LAK": 1.0}], "agreement": {"margin": 0.15, "all methods": {"on_each_member's_sign": {"agree": 5, "disagree": 0}, "on_each_pair's_order": {"agree": 0, "disagree": 0, "too_close_to_tell": 10}}, "TASK against r²SCAN": {"on_each_member's_sign": {"agree": 5, "disagree": 0}, "on_each_pair's_order": {"agree": 0, "disagree": 0, "too_close_to_tell": 10}, "mean_difference": 0.0, "mean_absolute_difference_as_percent_of_the_mean_size": 0.0, "mean_absolute_difference_in_changes_between_members_as_percent_of_their_mean_size": null}, "LAK against r²SCAN": {"on_each_member's_sign": {"agree": 5, "disagree": 0}, "on_each_pair's_order": {"agree": 0, "disagree": 0, "too_close_to_tell": 10}, "mean_difference": 0.0, "mean_absolute_difference_as_percent_of_the_mean_size": 0.0, "mean_absolute_difference_in_changes_between_members_as_percent_of_their_mean_size": null}, "HSE06 against r²SCAN": {"on_each_member's_sign": {"agree": 4, "disagree": 0}, "on_each_pair's_order": {"agree": 0, "disagree": 0, "too_close_to_tell": 6}, "mean_difference": 0.0, "mean_absolute_difference_as_percent_of_the_mean_size": 0.0, "mean_absolute_difference_in_changes_between_members_as_percent_of_their_mean_size": null}}}, {"quantity": "the change in the gap between the host's band edges, at the undoped lattice, in eV", "methods_and_checks": ["Plane-wave PAW calculations in VASP 6.6.1 (our patched build) of ordered supercells with the undoped lattice, on r²SCAN's structures (with rVV10 in a layered host), with no spin–orbit coupling. Our own script unfolds their bands onto the host's. None of these functionals has the carriers' dynamical screening, which narrows a real doped crystal's gap, and only the hybrid has part of their exchange. The gap's narrowing by carriers missed our check: for Si in β-Ga₂O₃ and Zn in GaAs, HSE06 gave only about 12% of that inferred from measurements, and the meta-GGAs about 5%. For 11 isovalent dopants in tetrahedral hosts and In₂O₃, HSE06's change of gap, with the lattice free, always had the measured sign, and a median error of 0.02 eV, or 18% (15 to 34% in the meta-GGAs). It missed our check on the differences between one host's dopants. The array's shape matters. For 147 dopants in two shapes of cell, scaled to one concentration, r²SCAN's change of gap differed by a median of 0.012 eV (28% of it), and for one in ten by over 0.04 eV, or more than its own size. The edges are the host's own, at Γ and at 0.83 of the way from Γ to X, and each is the mean of any states that the dopant splits, at one k-point of the cell. Its own states, a split-off one or another valley may lie further into the gap."], "members": [{"member": "0.463% of the Si sites (2.3×10²⁰ cm⁻³)", "r²SCAN": -0.01, "TASK": -0.015, "LAK": -0.012}, {"member": "0.781% of the Si sites (3.9×10²⁰ cm⁻³)", "HSE06": -0.024, "r²SCAN": -0.013, "TASK": -0.02, "LAK": -0.015}, {"member": "1.56% of the Si sites (7.7×10²⁰ cm⁻³)", "HSE06": -0.037, "r²SCAN": -0.019, "TASK": -0.032, "LAK": -0.022}, {"member": "1.85% of the Si sites (9.2×10²⁰ cm⁻³)", "HSE06": -0.042, "r²SCAN": -0.019, "TASK": -0.033, "LAK": -0.024}, {"member": "3.12% of the Si sites (1.5×10²¹ cm⁻³)", "HSE06": -0.075, "r²SCAN": -0.033, "TASK": -0.059, "LAK": -0.041}], "agreement": {"margin": 0.01, "all methods": {"on_each_member's_sign": {"agree": 4, "disagree": 0, "too_close_to_tell": 1}, "on_each_pair's_order": {"agree": 4, "disagree": 0, "too_close_to_tell": 6}}, "TASK against r²SCAN": {"on_each_member's_sign": {"agree": 4, "disagree": 0, "too_close_to_tell": 1}, "on_each_pair's_order": {"agree": 4, "disagree": 0, "too_close_to_tell": 6}, "mean_difference": -0.013, "mean_absolute_difference_as_percent_of_the_mean_size": 69.1, "mean_absolute_difference_in_changes_between_members_as_percent_of_their_mean_size": 94.2}, "LAK against r²SCAN": {"on_each_member's_sign": {"agree": 4, "disagree": 0, "too_close_to_tell": 1}, "on_each_pair's_order": {"agree": 4, "disagree": 0, "too_close_to_tell": 6}, "mean_difference": -0.004, "mean_absolute_difference_as_percent_of_the_mean_size": 21.3, "mean_absolute_difference_in_changes_between_members_as_percent_of_their_mean_size": 28.8}, "HSE06 against r²SCAN": {"on_each_member's_sign": {"agree": 4, "disagree": 0}, "on_each_pair's_order": {"agree": 3, "disagree": 0, "too_close_to_tell": 3}, "mean_difference": -0.0235, "mean_absolute_difference_as_percent_of_the_mean_size": 111.9, "mean_absolute_difference_in_changes_between_members_as_percent_of_their_mean_size": 163.3}}}, {"quantity": "the change in the gap once the lattice is free, in eV", "methods_and_checks": ["Plane-wave PAW calculations in VASP 6.6.1 (our patched build) of ordered supercells with the undoped lattice, on r²SCAN's structures (with rVV10 in a layered host), with no spin–orbit coupling. Our own script unfolds their bands onto the host's. None of these functionals has the carriers' dynamical screening, which narrows a real doped crystal's gap, and only the hybrid has part of their exchange. The gap's narrowing by carriers missed our check: for Si in β-Ga₂O₃ and Zn in GaAs, HSE06 gave only about 12% of that inferred from measurements, and the meta-GGAs about 5%. For 11 isovalent dopants in tetrahedral hosts and In₂O₃, HSE06's change of gap, with the lattice free, always had the measured sign, and a median error of 0.02 eV, or 18% (15 to 34% in the meta-GGAs). It missed our check on the differences between one host's dopants. The array's shape matters. For 147 dopants in two shapes of cell, scaled to one concentration, r²SCAN's change of gap differed by a median of 0.012 eV (28% of it), and for one in ten by over 0.04 eV, or more than its own size. The edges are the host's own, at Γ and at 0.83 of the way from Γ to X, and each is the mean of any states that the dopant splits, at one k-point of the cell. Its own states, a split-off one or another valley may lie further into the gap. To that is added the undoped host's change of gap, in r²SCAN, under the strain that would free the doped cell."], "members": [{"member": "0.463% of the Si sites (2.3×10²⁰ cm⁻³)", "r²SCAN": -0.007, "TASK": -0.011, "LAK": -0.009}, {"member": "0.781% of the Si sites (3.9×10²⁰ cm⁻³)", "HSE06": -0.017, "r²SCAN": -0.007, "TASK": -0.014, "LAK": -0.009}, {"member": "1.56% of the Si sites (7.7×10²⁰ cm⁻³)", "HSE06": -0.024, "r²SCAN": -0.006, "TASK": -0.019, "LAK": -0.01}, {"member": "1.85% of the Si sites (9.2×10²⁰ cm⁻³)", "HSE06": -0.027, "r²SCAN": -0.004, "TASK": -0.018, "LAK": -0.009}, {"member": "3.12% of the Si sites (1.5×10²¹ cm⁻³)", "HSE06": -0.05, "r²SCAN": -0.008, "TASK": -0.034, "LAK": -0.015}], "agreement": {"margin": 0.01, "all methods": {"on_each_member's_sign": {"agree": 0, "disagree": 0, "too_close_to_tell": 5}, "on_each_pair's_order": {"agree": 0, "disagree": 0, "too_close_to_tell": 10}}, "TASK against r²SCAN": {"on_each_member's_sign": {"agree": 0, "disagree": 0, "too_close_to_tell": 5}, "on_each_pair's_order": {"agree": 0, "disagree": 0, "too_close_to_tell": 10}, "mean_difference": -0.0128, "mean_absolute_difference_as_percent_of_the_mean_size": null, "mean_absolute_difference_in_changes_between_members_as_percent_of_their_mean_size": null}, "LAK against r²SCAN": {"on_each_member's_sign": {"agree": 0, "disagree": 0, "too_close_to_tell": 5}, "on_each_pair's_order": {"agree": 0, "disagree": 0, "too_close_to_tell": 10}, "mean_difference": -0.004, "mean_absolute_difference_as_percent_of_the_mean_size": null, "mean_absolute_difference_in_changes_between_members_as_percent_of_their_mean_size": null}, "HSE06 against r²SCAN": {"on_each_member's_sign": {"agree": 0, "disagree": 0, "too_close_to_tell": 4}, "on_each_pair's_order": {"agree": 0, "disagree": 0, "too_close_to_tell": 6}, "mean_difference": -0.0232, "mean_absolute_difference_as_percent_of_the_mean_size": null, "mean_absolute_difference_in_changes_between_members_as_percent_of_their_mean_size": null}}}, {"quantity": "the Fermi level's depth into the conduction band, in eV", "methods_and_checks": ["Plane-wave PAW calculations in VASP 6.6.1 (our patched build) of ordered supercells with the undoped lattice, on r²SCAN's structures (with rVV10 in a layered host), with no spin–orbit coupling. Our own script unfolds their bands onto the host's. The rise of the absorption edge, or of the Fermi level over the valence edge, missed our check: for 10 donors in oxides and GaN, HSE06's was always above the measured one, by a median of 0.24 eV, or 82%, and the meta-GGAs' by 0.23 to 0.29 eV. It had the right order in 39 of the 41 pairs of one lab's samples that differ by over 0.05 eV. Between two shapes of cell, for 120 donors and acceptors in r²SCAN, the dopant's effect on the Fermi level differed by a median of 0.006 eV (2% of its depth), and for one in ten by over 0.04 eV (9%). Its effect on the mass differed by under 4% of the mass for nine in ten."], "members": [{"member": "0.463% of the Si sites (2.3×10²⁰ cm⁻³)", "r²SCAN": 0.119, "TASK": 0.122, "LAK": 0.114}, {"member": "0.781% of the Si sites (3.9×10²⁰ cm⁻³)", "HSE06": 0.164, "r²SCAN": 0.161, "TASK": 0.166, "LAK": 0.156}, {"member": "1.56% of the Si sites (7.7×10²⁰ cm⁻³)", "HSE06": 0.238, "r²SCAN": 0.231, "TASK": 0.24, "LAK": 0.227}, {"member": "1.85% of the Si sites (9.2×10²⁰ cm⁻³)", "HSE06": 0.269, "r²SCAN": 0.26, "TASK": 0.269, "LAK": 0.254}, {"member": "3.12% of the Si sites (1.5×10²¹ cm⁻³)", "HSE06": 0.373, "r²SCAN": 0.359, "TASK": 0.383, "LAK": 0.352}], "agreement": {"margin": 0.03, "all methods": {"on_each_member's_sign": {"agree": 5, "disagree": 0}, "on_each_pair's_order": {"agree": 9, "disagree": 0, "too_close_to_tell": 1}}, "TASK against r²SCAN": {"on_each_member's_sign": {"agree": 5, "disagree": 0}, "on_each_pair's_order": {"agree": 9, "disagree": 0, "too_close_to_tell": 1}, "mean_difference": 0.01, "mean_absolute_difference_as_percent_of_the_mean_size": 4.4, "mean_absolute_difference_in_changes_between_members_as_percent_of_their_mean_size": 7.9}, "LAK against r²SCAN": {"on_each_member's_sign": {"agree": 5, "disagree": 0}, "on_each_pair's_order": {"agree": 9, "disagree": 0, "too_close_to_tell": 1}, "mean_difference": -0.0054, "mean_absolute_difference_as_percent_of_the_mean_size": 2.4, "mean_absolute_difference_in_changes_between_members_as_percent_of_their_mean_size": 1.2}, "HSE06 against r²SCAN": {"on_each_member's_sign": {"agree": 4, "disagree": 0}, "on_each_pair's_order": {"agree": 5, "disagree": 0, "too_close_to_tell": 1}, "mean_difference": 0.00825, "mean_absolute_difference_as_percent_of_the_mean_size": 3.3, "mean_absolute_difference_in_changes_between_members_as_percent_of_their_mean_size": 5.6}}}, {"quantity": "the electrons' optical mass, in free electron masses", "methods_and_checks": ["Plane-wave PAW calculations in VASP 6.6.1 (our patched build) of ordered supercells with the undoped lattice, on r²SCAN's structures (with rVV10 in a layered host), with no spin–orbit coupling. Our own script unfolds their bands onto the host's. The masses missed our check against measured plasma energies: for 10 pairs of host and dopant, HSE06's median error was 32%, and the meta-GGAs' 19 to 34%. In HSE06, Mo in In₂O₃ got no mass, and counts as a miss. P in Ge was within 1%, Sn in In₂O₃ about 10% too light, C in GaAs 45% too heavy, and Nb in SrTiO₃ 65% too light. Two labs' masses for Al in ZnO themselves differ by a factor of 1.8. Between two shapes of cell, for 120 donors and acceptors in r²SCAN, the dopant's effect on the Fermi level differed by a median of 0.006 eV (2% of its depth), and for one in ten by over 0.04 eV (9%). Its effect on the mass differed by under 4% of the mass for nine in ten."], "members": [{"member": "0.463% of the Si sites (2.3×10²⁰ cm⁻³)", "r²SCAN": 0.308, "TASK": 0.299, "LAK": 0.323}, {"member": "0.781% of the Si sites (3.9×10²⁰ cm⁻³)", "HSE06": 0.328, "r²SCAN": 0.334, "TASK": 0.315, "LAK": 0.338}, {"member": "1.56% of the Si sites (7.7×10²⁰ cm⁻³)", "HSE06": 0.347, "r²SCAN": 0.358, "TASK": 0.346, "LAK": 0.373}, {"member": "1.85% of the Si sites (9.2×10²⁰ cm⁻³)", "HSE06": 0.35, "r²SCAN": 0.361, "TASK": 0.351, "LAK": 0.377}, {"member": "3.12% of the Si sites (1.5×10²¹ cm⁻³)", "HSE06": 0.35, "r²SCAN": 0.365, "TASK": 0.354, "LAK": 0.384}], "agreement": {"margin": 0.03, "all methods": {"on_each_member's_sign": {"agree": 5, "disagree": 0}, "on_each_pair's_order": {"agree": 3, "disagree": 0, "too_close_to_tell": 7}}, "TASK against r²SCAN": {"on_each_member's_sign": {"agree": 5, "disagree": 0}, "on_each_pair's_order": {"agree": 4, "disagree": 0, "too_close_to_tell": 6}, "mean_difference": -0.0122, "mean_absolute_difference_as_percent_of_the_mean_size": 3.5, "mean_absolute_difference_in_changes_between_members_as_percent_of_their_mean_size": null}, "LAK against r²SCAN": {"on_each_member's_sign": {"agree": 5, "disagree": 0}, "on_each_pair's_order": {"agree": 4, "disagree": 0, "too_close_to_tell": 6}, "mean_difference": 0.0138, "mean_absolute_difference_as_percent_of_the_mean_size": 4.0, "mean_absolute_difference_in_changes_between_members_as_percent_of_their_mean_size": null}, "HSE06 against r²SCAN": {"on_each_member's_sign": {"agree": 4, "disagree": 0}, "on_each_pair's_order": {"agree": 0, "disagree": 0, "too_close_to_tell": 6}, "mean_difference": -0.0108, "mean_absolute_difference_as_percent_of_the_mean_size": 3.0, "mean_absolute_difference_in_changes_between_members_as_percent_of_their_mean_size": null}}}, {"quantity": "the electrons' optical mass over that of the undoped host's rigid bands with as many, less one, in %", "methods_and_checks": ["Plane-wave PAW calculations in VASP 6.6.1 (our patched build) of ordered supercells with the undoped lattice, on r²SCAN's structures (with rVV10 in a layered host), with no spin–orbit coupling. Our own script unfolds their bands onto the host's. Between two shapes of cell, for 120 donors and acceptors in r²SCAN, the dopant's effect on the Fermi level differed by a median of 0.006 eV (2% of its depth), and for one in ten by over 0.04 eV (9%). Its effect on the mass differed by under 4% of the mass for nine in ten."], "members": [{"member": "0.463% of the Si sites (2.3×10²⁰ cm⁻³)", "r²SCAN": 2.0, "TASK": 3.0, "LAK": 3.0}, {"member": "0.781% of the Si sites (3.9×10²⁰ cm⁻³)", "HSE06": 0.0, "r²SCAN": 0.0, "TASK": 0.0, "LAK": 0.0}, {"member": "1.56% of the Si sites (7.7×10²⁰ cm⁻³)", "HSE06": -1.0, "r²SCAN": 0.0, "TASK": 0.0, "LAK": 0.0}, {"member": "1.85% of the Si sites (9.2×10²⁰ cm⁻³)", "HSE06": -1.0, "r²SCAN": 0.0, "TASK": 0.0, "LAK": 0.0}, {"member": "3.12% of the Si sites (1.5×10²¹ cm⁻³)", "HSE06": -2.0, "r²SCAN": 0.0, "TASK": -1.0, "LAK": 0.0}], "agreement": {"margin": 8.0, "all methods": {"on_each_member's_sign": {"agree": 0, "disagree": 0, "too_close_to_tell": 5}, "on_each_pair's_order": {"agree": 0, "disagree": 0, "too_close_to_tell": 10}}, "TASK against r²SCAN": {"on_each_member's_sign": {"agree": 0, "disagree": 0, "too_close_to_tell": 5}, "on_each_pair's_order": {"agree": 0, "disagree": 0, "too_close_to_tell": 10}, "mean_difference": 0.0, "mean_absolute_difference_as_percent_of_the_mean_size": null, "mean_absolute_difference_in_changes_between_members_as_percent_of_their_mean_size": null}, "LAK against r²SCAN": {"on_each_member's_sign": {"agree": 0, "disagree": 0, "too_close_to_tell": 5}, "on_each_pair's_order": {"agree": 0, "disagree": 0, "too_close_to_tell": 10}, "mean_difference": 0.2, "mean_absolute_difference_as_percent_of_the_mean_size": null, "mean_absolute_difference_in_changes_between_members_as_percent_of_their_mean_size": null}, "HSE06 against r²SCAN": {"on_each_member's_sign": {"agree": 0, "disagree": 0, "too_close_to_tell": 4}, "on_each_pair's_order": {"agree": 0, "disagree": 0, "too_close_to_tell": 6}, "mean_difference": -1.0, "mean_absolute_difference_as_percent_of_the_mean_size": null, "mean_absolute_difference_in_changes_between_members_as_percent_of_their_mean_size": null}}}, {"quantity": "the lattice's mean linear strain over the dopants' density, in Å³", "methods_and_checks": ["r²SCAN in VASP 6.6.1 (our patched build): the stress of an ordered supercell, relaxed at the undoped lattice, over the host's stiffness. Against measured lattices, for 17 dopants in Si, Ge, diamond, GaAs, GaSb and two oxides, the median error in the strain over the dopants' density was 0.25 Å³, or 9%, with every sign right, which passed our check. In those oxides, Nb's in SrTiO₃ was 1% too large, and Sn's in In₂O₃ 37% too small. It has no layered host."], "members": [{"member": "0.463% of the Si sites (2.3×10²⁰ cm⁻³)", "r²SCAN": 3.11}, {"member": "0.781% of the Si sites (3.9×10²⁰ cm⁻³)", "r²SCAN": 3.16}, {"member": "1.56% of the Si sites (7.7×10²⁰ cm⁻³)", "r²SCAN": 3.19}, {"member": "1.85% of the Si sites (9.2×10²⁰ cm⁻³)", "r²SCAN": 3.2}, {"member": "3.12% of the Si sites (1.5×10²¹ cm⁻³)", "r²SCAN": 3.23}]}]}